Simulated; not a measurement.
{"formula": "GaN", "space_group": "P6_3mc", "property": "core-level shift in X-ray photoemission", "of": {"line": "Ga 2p", "reference": "gallium, in space group 64"}, "method": {"name": "r²SCAN without spin–orbit coupling, with a core electron taken out of one atom in a supercell of 72 atoms, and the valence electrons relaxed (ΔSCF). Our own script subtracts the reference crystal's result", "program": "VASP 6.6.1, with our DFT code and pydefect 0.10.1 for a charged supercell's images", "known_error": "In our tests on 31 lines of mostly covalent crystals with a gap and no oxygen or halogen, it missed the measured shifts by 0.3 eV on average, usually too high, and by about 0.9 in diamond, AlN and ZnS, while in ionic oxides most shifts were about 1 eV too high."}, "notes": ["The hole leaves the supercell charged. The screening part includes a correction of +0.40 eV for its periodic images, with the electrons' permittivity of 5.4 to 5.5 that our DFT code gives in r²SCAN.", "Counted from the valence band's top, as the known error's measurements of such crystals are too, a shift tells as much of that top as of the atom's charge. Counted from the Fermi level, as most spectra are, the line would lie higher by up to that top's real distance from the conduction band. The top is r²SCAN's, whose error differs between kinds of state, so a small shift between two crystals with unlike tops may be the functional's.", "A positive shift is a higher binding energy than the reference's. The initial-state part is from the level's depth in the ground state, and the screening part is positive where the hole is screened less well than in the reference. Satellites, vibrations and surfaces are left out.", "The level's depth is from the crystal's own cell, and the screening part from two runs of the supercell with the same settings, with the hole and without. There the hole's atom is a species of its own, and the others may have softer PAW files.", "The reference was calculated at its measured structure.", "The remaining notes are on the crystal's structure and ground state.", "The gap in r²SCAN is typically 20 to 30% too narrow, by our tests."], "structure": {"cell": {"a": 3.183, "c": 5.183}, "sites": [["Ga", "2b", "1/3", "2/3", 0], ["N", "2b", "1/3", "2/3", 0.3768]], "relaxed_in": "r²SCAN", "starting_structure": "a calculated one from the Materials Project"}, "values": {"binding_energy_from_the_valence_band_top_eV": 1115.64, "binding_energy_shift_eV": -0.76, "initial_state_part_eV": -2.25, "screening_part_eV": 1.49, "counted_from": "the valence band's top", "reference_counted_from": "the Fermi level"}, "ground_state": {"method": "r²SCAN", "program": "our DFT code", "energy_above_hull_meV_per_atom": 0, "magnetic_order": "none"}, "run_times": {"this_property": ["Our DFT code, r²SCAN DFPT permittivity and Born charges with their ground state (4 atoms, 486 k-points, 486-point k-mesh for the density and further k-points of its own for the field's response): 10 s on 4 vCPUs (AMD EPYC).", "pydefect, image-charge correction: 1 s on 4 vCPUs (AMD EPYC).", "Its runs, timed or not, include those on its reference."]}}